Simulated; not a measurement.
{"material": "amorphous SiO₂/largely crystalline HfO₂ with an oxide layer of 50% Ho and 50% Lu", "family": "dipole layers between amorphous silica and largely crystalline hafnia", "design": {"dopant": "Lu", "codopant": "Ho", "share": 50}, "added_cations_1e14_per_cm2": {"Ho": 3.63, "Lu": 3.63}, "method": "Learned potentials made this structure. NEP89 quenched the two films, and PET-MAD relaxed them, and then, with every mass set to 25 u, melted the middle of the stack at 5000 K, held it at 3200 K for 4.5 ps, cooled it to 1400 K in 9 ps and then to 100 K, and relaxed it. r²SCAN in our DFT code at 500 eV (PAW, Γ point, dipole correction) then relaxed it for up to 12 steps, towards 0.12 eV/Å. Atoms tagged 0 stayed where the potentials put them, and those tagged 2 moved as one body. The undoped stacks' and crystalline oxides' values were calculated beforehand in our DFT code, with the same PAW files. A threshold shift is the vacuum step of a blank, which is the same stack with a layer of HfO₂, less this stack's. The learned potential is poor for open 4f shells, so it melted Y in place of Ho, and only the DFT relaxation tells the two apart. There Ho is trivalent, with its 4f electrons held in the core, so their levels are left out of the gap.", "check_against_measurements": "This method missed its check: for six elements, differences between mean shifts were 0.32 V off, where 0.25 was allowed and predicting no change gives 0.44. That supports a large change's direction, and not its size. The other quantities are unchecked. No measured shift was compared for Ho. No measured shift was compared for Lu.", "limits": "There is no silicon channel, gate metal or fixed charge, and the layer was put at the interface by hand. The potentials have no explicit long-range electrostatics. PET-MAD's energies favour large dipoles more than r²SCAN's do, so it probably exaggerates differences between layers. The slab's free faces can set its gap. The melt's height is fixed by an assumed volume for each oxide, which the added thickness mostly repeats.", "note": "This is one small glass. Its step scatters from glass to glass by 0.6 to 1.2 V, depending on the layer, so only the mean of many is a prediction. A state's shares are as our DFT code divides it among the atoms, and another division would give other shares.", "caution": "Some of these results are doubtful; see the notes after them.", "zero_of_the_shifts": "The blank only adds HfO₂ to HfO₂, which should shift nothing, yet its vacuum step lies 0.26 ± 0.05 V from that of the stack with no layer, for an unknown cause. So the zero of these shifts is unsure by about that much, and those from the blank were mostly more negative than the measured ones. This layer's mean shift is negative from the blank and positive from the stack with no layer, so the calculation doesn't show which way it moves a threshold.", "threshold_shift_of_all_cells_V": {"mean": -0.219, "standard_error": 0.072, "cells": 128, "mean_from_the_stack_with_no_layer": 0.046}, "r2SCAN": {"vacuum_step_hafnia_less_silica_eV": -0.826, "slab_gap_eV": 4.112, "highest_filled_state_shares": {"O": 0.95, "Si": 0.0, "Hf": 0.05, "Ho": 0.0, "Lu": 0.0}, "lowest_empty_state_shares": {"O": 0.64, "Si": 0.1, "Hf": 0.07, "Ho": 0.08, "Lu": 0.11}, "threshold_shift_V": -0.834, "largest_force_left_eV_per_angstrom": 0.063, "dopants": {"Ho": {"effective_coordination_number": 4.98, "oxygen_bond_angstrom": 2.247, "share_of_its_oxygens_on_Si": 0.5, "share_of_its_oxygens_on_Hf": 0.55}, "Lu": {"effective_coordination_number": 4.78, "oxygen_bond_angstrom": 2.211, "share_of_its_oxygens_on_Si": 0.5, "share_of_its_oxygens_on_Hf": 0.38}}, "Si_O_Si_bridges": 39, "oxygens_on_one_Si": 17, "O_O_bonds": 0}, "structure_from_the_learned_potentials": {"cell_angstrom": [10.5, 10.5, 29.0], "elements": "O O O O O O Si O O O O Si O Si O O O O O O Si Si O O O Si O O Si Si O O Si O O O Si Si O O O Si O Si O Si O O O O O Si Si Si O O Si Si O Si O Si O Si O O O Si O O O Si O Hf Hf O O Hf O Hf Hf O O Hf O O Hf O O O O O Hf Hf Hf O O O O O O Hf O Hf O O O Hf O Hf O Hf Hf Hf O O Hf O O O O O O Hf O O O O O O O O Hf O O O Hf Hf O O Hf Hf O O Ho O O Lu O Ho Ho O O O Lu O Lu O Ho Lu O O O O", "tags": "01110010100100101010101110010100001011001011010001100111001001001101110112221122112222222111111122212222122211122111112121111222112112212122211111111111111111111111", "positions_angstrom": [[5.513, 0.102, 5.443], [9.778, 0.614, 9.793], [7.72, 6.684, 12.057], [6.433, 6.894, 9.947], [1.048, 9.253, 6.207], [4.401, 6.578, 8.332], [4.234, 3.654, 9.446], [0.268, 1.223, 5.402], [3.659, 1.174, 15.373], [9.171, 1.807, 7.388], [7.974, 6.078, 5.274], [4.305, 2.703, 15.303], [6.774, 4.021, 6.252], [9.333, 6.546, 8.016], [8.224, 0.643, 11.911], [2.059, 8.61, 8.521], [8.07, 8.871, 10.675], [5.366, 3.629, 8.334], [9.16, 6.731, 9.632], [2.837, 3.448, 8.894], [5.173, 7.631, 9.245], [8.251, 4.642, 6.053], [2.436, 6.01, 12.769], [5.07, 2.578, 13.844], [2.634, 9.301, 13.05], [6.03, 10.327, 8.458], [4.247, 4.987, 6.29], [6.33, 0.184, 10.019], [10.263, 1.562, 8.541], [2.424, 8.46, 10.07], [8.074, 7.434, 7.461], [4.642, 2.486, 6.035], [9.298, 1.867, 5.768], [9.106, 3.44, 5.331], [8.557, 4.22, 10.635], [2.879, 0.58, 5.942], [7.158, 10.059, 11.296], [9.67, 5.33, 13.833], [4.71, 0.629, 7.917], [7.489, 8.835, 5.347], [6.055, 1.571, 19.239], [4.408, 0.924, 6.327], [1.481, 7.324, 10.759], [1.948, 10.459, 12.128], [7.22, 0.104, 7.404], [1.131, 6.118, 11.799], [5.75, 8.758, 8.22], [9.016, 5.047, 7.442], [2.831, 7.26, 6.386], [10.088, 2.449, 11.78], [2.127, 9.942, 10.607], [1.318, 0.357, 6.323], [1.547, 7.996, 7.113], [10.062, 3.692, 10.635], [1.947, 7.166, 19.457], [0.772, 4.726, 11.036], [7.268, 7.373, 6.028], [4.265, 6.544, 6.71], [7.086, 7.623, 15.722], [5.257, 3.793, 6.721], [1.049, 0.831, 7.86], [8.551, 7.111, 16.286], [5.643, 7.14, 6.067], [7.098, 10.354, 5.792], [4.894, 3.909, 10.891], [4.04, 8.161, 10.289], [0.276, 7.023, 7.396], [9.752, 0.9, 11.38], [9.583, 8.367, 16.537], [0.024, 2.991, 9.251], [8.124, 0.929, 5.13], [7.925, 7.269, 10.559], [0.38, 4.26, 14.184], [0.448, 1.879, 23.439], [0.449, 7.134, 23.437], [5.702, 3.032, 23.861], [0.718, 10.123, 17.902], [2.206, 3.446, 18.84], [9.203, 8.284, 23.862], [9.2, 9.719, 22.333], [2.076, 0.494, 16.493], [3.71, 2.312, 19.364], [2.194, 8.282, 23.863], [7.448, 7.135, 23.442], [7.448, 0.63, 21.853], [3.948, 0.63, 21.851], [2.199, 4.468, 22.34], [5.699, 8.283, 23.87], [9.199, 5.841, 23.811], [5.928, 7.074, 18.952], [3.787, 4.703, 18.234], [2.214, 10.194, 20.198], [4.095, 0.377, 19.636], [0.383, 0.434, 19.722], [5.492, 3.37, 18.557], [8.329, 6.207, 17.581], [7.452, 3.356, 22.046], [3.949, 5.881, 21.855], [0.452, 5.872, 21.858], [0.528, 2.379, 19.362], [0.45, 3.347, 22.048], [3.948, 7.132, 23.442], [5.696, 0.592, 23.807], [2.198, 9.717, 22.332], [1.733, 6.315, 15.834], [0.449, 8.596, 22.039], [2.202, 5.839, 23.812], [5.7, 4.472, 22.336], [3.746, 10.282, 17.792], [1.279, 4.368, 15.99], [7.436, 3.945, 18.394], [5.698, 9.72, 22.338], [9.203, 4.47, 22.34], [7.568, 5.92, 19.47], [3.749, 7.416, 17.677], [8.933, 1.285, 18.338], [9.364, 3.337, 18.293], [5.678, 9.702, 20.176], [2.197, 3.029, 23.869], [9.193, 7.095, 19.858], [3.949, 3.355, 22.051], [5.657, 4.769, 20.118], [9.807, 3.422, 16.354], [3.99, 6.314, 19.378], [4.73, 8.502, 14.737], [9.198, 0.589, 23.806], [3.95, 8.603, 22.053], [0.448, 0.623, 21.854], [7.338, 9.697, 17.773], [0.262, 0.839, 15.608], [7.448, 5.882, 21.858], [1.978, 2.642, 16.971], [7.396, 0.129, 19.519], [9.199, 3.031, 23.866], [5.697, 5.841, 23.81], [2.857, 1.244, 12.455], [7.449, 1.886, 23.435], [0.33, 6.034, 19.854], [7.448, 8.604, 22.051], [2.198, 0.587, 23.804], [3.948, 1.882, 23.436], [9.16, 10.393, 16.716], [2.108, 4.745, 20.316], [0.646, 4.83, 18.063], [3.775, 4.218, 12.848], [10.324, 6.384, 12.749], [6.186, 9.548, 12.486], [6.318, 7.517, 13.704], [9.214, 9.966, 20.23], [9.435, 2.259, 14.496], [1.559, 7.902, 17.398], [0.309, 0.087, 12.308], [3.128, 3.845, 14.985], [9.293, 4.514, 20.091], [2.789, 7.638, 14.388], [2.138, 9.156, 15.741], [6.986, 4.655, 11.951], [8.448, 4.298, 13.486], [4.457, 0.154, 13.577], [5.511, 8.475, 17.185], [5.186, 3.004, 16.599], [9.222, 6.24, 15.078], [8.162, 0.773, 15.323], [5.402, 5.653, 13.202]]}, "structure_after_r2SCAN": {"cell_angstrom": [10.5, 10.5, 29.0], "elements": "O O O O O O Si O O O O Si O Si O O O O O O Si Si O O O Si O O Si Si O O Si O O O Si Si O O O Si O Si O Si O O O O O Si Si Si O O Si Si O Si O Si O Si O O O Si O O O Si O Hf Hf O O Hf O Hf Hf O O Hf O O Hf O O O O O Hf Hf Hf O O O O O O Hf O Hf O O O Hf O Hf O Hf Hf Hf O O Hf O O O O O O Hf O O O O O O O O Hf O O O Hf Hf O O Hf Hf O O Ho O O Lu O Ho Ho O O O Lu O Lu O Ho Lu O O O O", "tags": "01110010100100101010101110010100001011001011010001100111001001001101110112221122112222222111111122212222122211122111112121111222112112212122211111111111111111111111", "positions_angstrom": [[5.513, 0.102, 5.443], [9.785, 0.616, 9.788], [7.72, 6.67, 12.041], [6.425, 6.906, 9.945], [1.048, 9.253, 6.207], [4.401, 6.578, 8.332], [4.236, 3.64, 9.445], [0.268, 1.223, 5.402], [3.7, 1.206, 15.282], [9.171, 1.807, 7.388], [7.974, 6.078, 5.274], [4.351, 2.732, 15.207], [6.774, 4.021, 6.252], [9.333, 6.546, 8.016], [8.249, 0.649, 11.894], [2.059, 8.61, 8.521], [8.084, 8.868, 10.656], [5.366, 3.629, 8.334], [9.156, 6.726, 9.628], [2.837, 3.448, 8.894], [5.163, 7.637, 9.245], [8.251, 4.642, 6.053], [2.428, 6.032, 12.716], [5.1, 2.625, 13.743], [2.682, 9.342, 12.981], [6.03, 10.327, 8.458], [4.247, 4.987, 6.29], [6.352, 0.2, 10.009], [10.263, 1.562, 8.541], [2.419, 8.497, 10.07], [8.074, 7.434, 7.461], [4.642, 2.486, 6.035], [9.298, 1.867, 5.768], [9.106, 3.44, 5.331], [8.546, 4.226, 10.609], [2.879, 0.58, 5.942], [7.188, 10.066, 11.276], [9.679, 5.344, 13.78], [4.71, 0.629, 7.917], [7.489, 8.835, 5.347], [6.07, 1.593, 19.146], [4.408, 0.924, 6.327], [1.455, 7.382, 10.756], [1.982, 10.511, 12.086], [7.22, 0.104, 7.404], [1.117, 6.147, 11.761], [5.75, 8.758, 8.22], [9.016, 5.047, 7.442], [2.831, 7.26, 6.386], [10.094, 2.478, 11.758], [2.132, 9.994, 10.563], [1.318, 0.357, 6.323], [1.547, 7.996, 7.113], [10.056, 3.712, 10.605], [1.949, 7.19, 19.357], [0.758, 4.764, 10.98], [7.268, 7.373, 6.028], [4.265, 6.544, 6.71], [7.097, 7.636, 15.681], [5.257, 3.793, 6.721], [1.049, 0.831, 7.86], [8.568, 7.13, 16.227], [5.643, 7.14, 6.067], [7.098, 10.354, 5.792], [4.897, 3.903, 10.886], [4.031, 8.173, 10.287], [0.276, 7.023, 7.396], [9.774, 0.923, 11.371], [9.59, 8.392, 16.455], [0.024, 2.996, 9.234], [8.124, 0.929, 5.13], [7.921, 7.266, 10.55], [0.414, 4.302, 14.108], [0.473, 1.898, 23.329], [0.474, 7.153, 23.328], [5.726, 3.051, 23.751], [0.746, 10.153, 17.796], [2.23, 3.469, 18.741], [9.227, 8.303, 23.752], [9.224, 9.738, 22.224], [2.094, 0.538, 16.404], [3.727, 2.333, 19.259], [2.218, 8.3, 23.754], [7.473, 7.154, 23.333], [7.473, 0.649, 21.743], [3.973, 0.649, 21.741], [2.224, 4.487, 22.231], [5.724, 8.302, 23.76], [9.224, 5.86, 23.701], [5.943, 7.075, 18.845], [3.804, 4.72, 18.104], [2.239, 10.219, 20.087], [4.122, 0.406, 19.541], [0.408, 0.459, 19.629], [5.514, 3.385, 18.451], [8.374, 6.199, 17.504], [7.477, 3.375, 21.936], [3.974, 5.9, 21.746], [0.477, 5.892, 21.748], [0.56, 2.398, 19.261], [0.475, 3.366, 21.939], [3.973, 7.151, 23.332], [5.721, 0.611, 23.698], [2.222, 9.736, 22.222], [1.75, 6.36, 15.775], [0.473, 8.616, 21.929], [2.226, 5.858, 23.702], [5.725, 4.491, 22.227], [3.782, 10.292, 17.697], [1.314, 4.409, 15.912], [7.456, 3.949, 18.312], [5.723, 9.739, 22.228], [9.227, 4.489, 22.23], [7.578, 5.933, 19.385], [3.756, 7.442, 17.591], [8.956, 1.317, 18.253], [9.388, 3.364, 18.197], [5.702, 9.719, 20.057], [2.222, 3.048, 23.759], [9.204, 7.108, 19.772], [3.974, 3.374, 21.942], [5.656, 4.788, 20.011], [9.841, 3.436, 16.259], [3.993, 6.302, 19.284], [4.757, 8.569, 14.671], [9.222, 0.608, 23.696], [3.974, 8.622, 21.943], [0.473, 0.642, 21.744], [7.369, 9.73, 17.685], [0.298, 0.868, 15.507], [7.472, 5.901, 21.748], [2.01, 2.663, 16.872], [7.419, 0.162, 19.43], [9.224, 3.05, 23.756], [5.722, 5.86, 23.7], [2.899, 1.285, 12.407], [7.474, 1.905, 23.325], [0.341, 6.057, 19.752], [7.473, 8.622, 21.942], [2.222, 0.606, 23.695], [3.972, 1.901, 23.327], [9.179, 10.421, 16.642], [2.163, 4.786, 20.2], [0.668, 4.84, 17.964], [3.774, 4.278, 12.804], [10.309, 6.413, 12.697], [6.21, 9.558, 12.457], [6.333, 7.539, 13.668], [9.241, 9.991, 20.122], [9.48, 2.278, 14.442], [1.615, 7.955, 17.325], [0.345, 0.131, 12.298], [3.173, 3.874, 14.91], [9.32, 4.528, 19.992], [2.829, 7.682, 14.334], [2.162, 9.198, 15.65], [6.976, 4.622, 11.954], [8.471, 4.291, 13.451], [4.476, 0.18, 13.518], [5.515, 8.523, 17.135], [5.25, 3.015, 16.491], [9.218, 6.26, 15.009], [8.193, 0.818, 15.261], [5.38, 5.69, 13.16]]}, "notes_on_the_results": {"known_limit": "Where our DFT code holds a lanthanide's 4f shell in the core, it uses pslibrary's PAW files with an added f projector. That projector was set by agreement with VASP, so a repeat in VASP isn't wholly independent. "}, "run_times": ["melt and quench of 2 cells with the learned potential PET-MAD, 64 runs (164 atoms): 3,390 to 8,119 s each on 4 vCPUs (AMD EPYC).", "r²SCAN relaxation in our DFT code, 128 runs (164 atoms): 139 to 1,400 s each on 16 vCPUs (AMD EPYC, Intel Xeon).", "HSE06 single point in our DFT code, 4 runs (164 atoms): 642 to 1,086 s each on 16 vCPUs (AMD EPYC, Intel Xeon)."]}